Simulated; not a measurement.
{"formula": "NiWO(PO4)2", "space_group": "Pnma", "property": "refractive index and optical absorption", "method": {"name": "r²SCAN+U by independent particles, moved to HSE06's gap, without excitons, local fields, phonons or spin–orbit coupling", "program": "dft", "known_error": "We have no test on magnets, and in our tests on 54 other crystals with direct gaps over 1.2 eV, it missed the refractive index measured below the gap by 3% on average."}, "notes": ["In a magnet one shift for all transitions is crude, and those within an ion's own shell, which colour many such crystals, are missing. If p, d or f levels of W form a band edge, spin–orbit coupling mixes them, which can brighten a weak or forbidden transition, though not one that parity forbids, and can shrink the spread between polarisations.", "Spin–orbit coupling, which is left out, narrows the band gap by an estimated 0.08 eV, and may move the onsets by as much.", "The onsets share the error of HSE06's gap. In our tests on 44 magnetic insulators of 3d metals, HSE06 missed the measured gap, mostly an edge of absorption, by 0.7 eV on average, and was usually too wide.", "Coordinates of k are in the reciprocal axes of the conventional cell.", "The remaining notes are on the crystal's structure and ground state.", "In our tests on oxides of divalent Mn or Ni, the gap in r²SCAN with a U was mostly too narrow, by up to 1.8 eV.", "r²SCAN+U can choose the wrong magnetic order, or give one to a crystal that really has none."], "caution": "The crystal's structure or ground state is in some doubt; see the notes after the results.", "structure": {"cell": {"a": 13.904, "b": 6.336, "c": 7.818}, "sites": [["Ni", "4a", 0, 0, 0], ["W", "4c", 0.1273, 0.25, 0.356], ["P", "4c", 0.3203, 0.25, 0.3826], ["P", "4c", 0.4415, 0.25, 0.8432], ["O", "4c", 0.0255, 0.25, 0.5301], ["O", "4c", 0.0605, 0.25, 0.1633], ["O", "4c", 0.236, 0.25, 0.5207], ["O", "4c", 0.2446, 0.25, 0.2253], ["O", "4c", 0.4741, 0.25, 0.6597], ["O", "8d", 0.1211, 0.5549, 0.3795], ["O", "8d", 0.1237, 0.5482, 0.883]], "relaxed_in": "r²SCAN+U (U = 2.4 eV on Ni and 3 eV on W)", "starting_structure": "a calculated one from the Materials Project"}, "values": {"refractive_index_at_long_wavelengths": 1.85, "electronic_permittivity": 3.41, "refractive_index_at_589_nm": 1.9, "refractive_index_at_589_nm_by_polarisation": {"along a": 1.99, "along b": 1.83, "along c": 1.88}, "birefringence_at_long_wavelengths": 0.12, "birefringence_at_589_nm": 0.157, "abbe_number": 18, "onset_of_direct_absorption_at_1_per_μm_eV": 3.25, "onset_above_band_gap_eV": 0.15, "onset_of_direct_absorption_at_10_per_μm_eV": 3.84, "direct_absorption_at_589_nm_per_μm": 0, "efficiency_of_an_ideal_solar_cell_0.5_μm_thick_by_direct_absorption_percent": 2.2}, "ground_state": {"method": "r²SCAN+U", "program": "dft", "energy_above_hull_meV_per_atom": 59, "magnetic_order": "ferromagnetic", "kind_of_order_is_decided_in_this_method": false}, "notes_on_the_results": {"notes": ["Every transition is moved up by 0.89 eV, which makes the least direct gap 3.25 eV, as in HSE06. The band gap in HSE06 is 3.11 eV, and without phonons nothing is absorbed between the two.", "The transition across r²SCAN+U's least direct gap, at a point near k = (0, 0.07, 0), is forbidden or nearly so: its Kane energy 2|p|²/m is under 0.01 eV. The first transition at that point whose mean Kane energy is 1 eV or more lies 2.23 eV higher.", "Some polarisation reaches 1 per μm at 3.25 eV, and at 3.64 eV all of them do, a spread of 0.39 eV. By axis, it is first reached at 3.25 eV along a, 3.64 eV along b and 3.56 eV along c.", "Up to 10 eV, the mean ε₂, smoothed by 0.1 eV, has peaks of 1.2 at 3.9 eV, 3.1 at 5.6 eV, 3.5 at 6.2 eV and 2.3 at 9.8 eV.", "Sunlight (AM1.5G) offers 1.3 mA/cm² above the band gap of 3.11 eV, of which a film 500 nm thick on a mirror, with no reflection at its front, absorbs 0.9 by direct transitions. With only the radiative loss of a perfect absorber with that gap, a film's efficiency would be 2.2%.", "The remaining notes are on the crystal's structure and ground state.", "The magnetic order is undecided, since the lowest states are too close to rank with confidence."]}, "run_times": {"this_property": ["HSE06 single point with band energies (52 atoms, 18 k-points, bands at 7 k-points, spin-polarised): 6.5 min on 32 vCPUs (Intel Xeon).", "r²SCAN+U single point with independent-particle optics (52 atoms, 72 k-points, 36-point k-mesh for the optics, 386 bands, k·p interpolation between the k-points, spin-polarised): 4.9 min on 16 vCPUs (Intel Xeon).", "r²SCAN+U single point with independent-particle optics (52 atoms, 72 k-points, 1 k-point for the optics, 112 empty bands, spin-polarised): 2.5 min on 16 vCPUs (AMD EPYC).", "Together these used 5.4 vCPU-hours."]}}